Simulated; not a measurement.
{"formula": "Mn3Fe2W(PO4)6", "space_group": "P1", "property": "band gap and magnetic moments under pressure", "method": {"name": "r²SCAN+U (U = 1.7 eV on Mn, 2.5 eV on Fe and 3 eV on W), from cells of slightly less and more volume with the shape and atoms relaxed, at 0 K", "program": "dft", "known_error": "In our tests of r²SCAN on nine mostly stiff crystals without moments, the gap's dE/d ln V was on average 1.0 eV from the measured one and its dE/dP 7 meV per GPa, though a soft crystal's error per GPa can be many times that, and those tests say nothing of a magnet's slopes."}, "notes": ["The slopes leave out spin–orbit coupling, which can change them.", "The remaining notes are on the crystal's structure and ground state.", "In our tests on oxides, the gap in r²SCAN with a U missed measured ones by 0.5 eV on average, and was about as often too wide as too narrow.", "r²SCAN+U can choose the wrong magnetic order, or give one to a crystal that really has none.", "With a U, an order of the d orbitals can distort a crystal far more than it really does."], "caution": "Some of these results are doubtful; see the notes after them.", "structure": {"cell": {"a": 8.405, "b": 8.583, "c": 8.644, "alpha": 60.32, "beta": 89.89, "gamma": 61.1}, "sites": [["Mn", "1a", 0, 0, 0], ["Mn", "1a", 0.2106, 0.4035, 0.7912], ["Mn", "1a", 0.7026, 0.4088, 0.2891], ["Fe", "1a", 0.3589, 0.6745, 0.6523], ["Fe", "1a", 0.8511, 0.6956, 0.1475], ["W", "1a", 0.4995, 0.9893, 0.4997], ["P", "1a", 0.0971, 0.2245, 0.5878], ["P", "1a", 0.3007, 0.4945, 0.0942], ["P", "1a", 0.4008, 0.9005, 0.1909], ["P", "1a", 0.6126, 0.1881, 0.7055], ["P", "1a", 0.8068, 0.5045, 0.889], ["P", "1a", 0.9117, 0.904, 0.3893], ["O", "1a", 0.0509, 0.089, 0.7449], ["O", "1a", 0.1043, 0.7392, 0.5445], ["O", "1a", 0.1064, 0.6254, 0.109], ["O", "1a", 0.1784, 0.3274, 0.6313], ["O", "1a", 0.258, 0.0598, 0.5476], ["O", "1a", 0.2582, 0.8435, 0.192], ["O", "1a", 0.2806, 0.518, 0.9055], ["O", "1a", 0.3319, 0.1291, 0.045], ["O", "1a", 0.3864, 0.2489, 0.2648], ["O", "1a", 0.4425, 0.8612, 0.3948], ["O", "1a", 0.4445, 0.5406, 0.1186], ["O", "1a", 0.4514, 0.3582, 0.7285], ["O", "1a", 0.5309, 0.0924, 0.6354], ["O", "1a", 0.5975, 0.7001, 0.7303], ["O", "1a", 0.5996, 0.7468, 0.1927], ["O", "1a", 0.681, 0.2971, 0.5553], ["O", "1a", 0.743, 0.8948, 0.4765], ["O", "1a", 0.7605, 0.9904, 0.8962], ["O", "1a", 0.803, 0.5482, 0.0418], ["O", "1a", 0.8143, 0.3069, 0.9403], ["O", "1a", 0.8609, 0.1265, 0.3076], ["O", "1a", 0.9002, 0.8469, 0.2493], ["O", "1a", 0.9416, 0.4038, 0.3958], ["O", "1a", 0.9544, 0.5305, 0.799]], "relaxed_in": "r²SCAN+U (U = 1.7 eV on Mn, 2.5 eV on Fe and 3 eV on W)", "starting_structure": "a calculated one from the Materials Project"}, "values": {"gap_slope_with_pressure_meV_per_GPa": null, "gap_slope_with_log_volume_eV": null, "least_direct_gap_slope_with_log_volume_eV": null, "log_moment_slope_with_log_volume": 0.09, "hydrostatic_bulk_modulus_GPa": 91.5}, "ground_state": {"method": "r²SCAN+U", "program": "dft", "energy_above_hull_meV_per_atom": 86, "band_gap_eV": 0.76, "band_gap_with_spin_orbit_eV": 0.75, "magnetic_order": "ferrimagnetic", "kind_of_order_is_decided_in_this_method": false}, "notes_on_the_results": {"notes": ["With 2% less and more volume (steps of 0.02 in ln V), and the shape and atoms relaxed, in the same magnetic order, the pressure changes by +1.92 and −1.74 GPa, which is a bulk modulus of 91.5 GPa. Each 1% of volume changes a by 0.23%, b by 0.62% and c by 0.15%, and the angles too.", "The r²SCAN+U gap changes by −21 meV when squeezed and by +39 meV when stretched. Those make no single slope. The squeezed side alone gives a dE/d ln V of 1.07 eV and the stretched side 1.93, and neither counts as a result.", "The least direct gap changes by −7 meV when squeezed and by +27 meV when stretched. Those make no single slope. The squeezed side alone gives a dE/d ln V of 0.34 eV and the stretched side 1.34, and neither counts as a result.", "The integral of the spin density's size, which is 0.63 μB per atom, changes by −0.16% when squeezed and by +0.19% when stretched, so d ln m/d ln V is 0.09. The net moment doesn't change.", "The remaining notes are on the crystal's structure and ground state.", "The crystal's relaxation began in space group R3 with 36 atoms in the primitive cell, and didn't keep that symmetry.", "The magnetic order is undecided, since the lowest states are too close to rank with confidence."]}, "run_times": {"this_property": ["r²SCAN+U relaxation in a fixed cell, 11 runs (36 atoms, 108 k-points, spin-polarised): from 4.0 min (2 steps) to 21 min (8 steps) on 16 vCPUs, summing to 2.4 h.", "r²SCAN+U single point with band energies, 3 runs (36 atoms, 108 k-points, spin-polarised): from 3.1 min to 3.5 min (both of those: bands at 51 k-points) on 16 vCPUs (Intel Xeon), summing to 9.9 min.", "Together these used 40 vCPU-hours."]}}